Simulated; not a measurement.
{"material": "Be(0001) on ReB₂(10−10) (rhenium diboride structure)", "family": "metal films on borides", "design": {"metal": "Be(0001)", "substrate": "ReB2(10-10)"}, "interface": "Be(0001) on ReB₂(10−10) (rhenium diboride structure)", "metal_structure": "hcp", "model": "A clean film on a clean face, at 0 K. It is strained to a common cell with at least six of its atoms to a layer, and never to a smaller one or a multiple of that, even where the two lattices match, so it usually meets the face at many different sites. The work of adhesion is the work to part them, or twice the metal's surface energy if that is less. The contact angle follows from it by the Young–Dupré equation.", "method": "r²SCAN+rVV10 with PAW at 450 eV, in the DFT code. The learned potential PET-MAD searched for the face's reconstruction and the film's placing, and DFT relaxed the lowest that it found, with the ceramic's lower half held and the film's outer layers rigid. There is no dipole correction. Each material's crystal and surface energy, and an insulator's band edges, were calculated once beforehand, and aren't among this design's timed runs.", "check_against_measurements": {"summary": "The work of adhesion was compared with published wetting, mostly read at second hand (Samsonov 1973, Passerone 2006 and 2007, and others). Nearly all is of liquid drops, whose works were divided by 0.78, the median ratio of the liquids' measured tensions to the calculated surface energies. On 18 pairs, changes were 1.21 J/m² off, against 1.36 for predicting none. All 18 were calculated to wet fully, though 13 were measured at over 90°, perhaps on oxidised faces. Each value is then twice the metal's surface energy, whatever the substrate. With one disputed pair, Cu on TiB₂, the method is no better than predicting no change. The height is unchecked. Those pairs are all on TiB₂, ZrB₂ and HfB₂, so the other borides are unchecked, as are films of Sb, Bi and compounds.", "properties": {"work of adhesion": {"bar": "missed, with an error in a change of 1.21 J/m² where at most 0.45 was allowed, and 55% of signs right where 80% were needed", "least_change_taken_as_resolved": "1.3 J/m²"}}}, "work_of_adhesion_J_per_m2": 3.99, "work_to_part_J_per_m2": 4.22, "work_to_part_before_sides_relax_J_per_m2": 5.03, "work_to_part_by_PET_MAD_J_per_m2": 3.71, "given_back_as_sides_relax_J_per_m2": {"film": 0.52, "ceramic": 0.29}, "contact_angle_degrees": 0, "metal_surface_energy_J_per_m2": 1.99, "ceramic_surface_energy_mean_of_both_faces_J_per_m2": 3.74, "first_layer_above_highest_ceramic_atom_angstrom": 1.68, "first_layer_to_nearest_ceramic_atom": {"Be–Re": {"least_angstrom": 2.32, "mean_angstrom": 2.48, "film_atoms": 10, "film_atoms_near_the_least": 8, "near_means_within_angstrom": 0.35}, "Be–B": {"least_angstrom": 1.95, "mean_angstrom": 2.22, "film_atoms": 10, "film_atoms_near_the_least": 8, "near_means_within_angstrom": 0.35}}, "in_the_top_angstrom_of_a_cell_of_the_bare_face": "2 Re and 4 B", "area_angstrom2": 43.2, "film_principal_strains": [0.023, -0.0451], "angle_as_laid_between_film_shortest_in_plane_bond_and_face_shortest_repeat_degrees": 20.2, "k_mesh": [5, 4, 1], "crystals": ["ReB₂ is indexed in P63/mmc, with a = 2.897 Å, c = 7.457 Å, as DFT relaxed it. It started from the Crystallography Open Database's entry 2310090, which PET-MAD relaxed first."], "structure_relaxed_by_PET_MAD": {"cell_angstrom": [[-5.794, 0.0, 0.0], [-2.897, -7.457, 0.0], [0.0, 0.0, 26.411]], "elements": ["Re", "Re", "B", "B", "B", "B", "Re", "Re", "B", "B", "B", "B", "Re", "Re", "B", "B", "B", "B", "Re", "Re", "B", "B", "B", "B", "Re", "Re", "B", "B", "B", "B", "Re", "Re", "B", "B", "B", "B", "Re", "Re", "B", "B", "B", "B", "Re", "Re", "B", "B", "B", "B", "Be", "Be", "Be", "Be", "Be", "Be", "Be", "Be", "Be", "Be", "Be", "Be", "Be", "Be", "Be", "Be", "Be", "Be", "Be", "Be", "Be", "Be", "Be", "Be", "Be", "Be", "Be", "Be", "Be", "Be", "Be", "Be", "Be", "Be", "Be", "Be", "Be", "Be", "Be", "Be"], "positions_angstrom": [[-5.793, -5.593, 5.502], [-2.896, -5.593, 5.502], [-5.793, -3.385, 5.5], [-2.896, -3.385, 5.5], [-5.793, -0.344, 5.502], [-2.896, -0.344, 5.502], [-4.345, -1.865, 6.213], [-1.448, -1.865, 6.213], [-4.345, -4.083, 6.113], [-7.242, -4.083, 6.113], [-4.345, -7.103, 6.113], [-7.242, -7.103, 6.113], [-4.346, -5.593, 7.865], [-7.243, -5.593, 7.865], [-4.346, -3.378, 7.872], [-1.448, -3.378, 7.872], [-4.346, -0.35, 7.872], [-1.448, -0.35, 7.872], [-5.794, -1.864, 8.704], [-2.897, -1.864, 8.704], [-5.794, -4.087, 8.704], [-2.897, -4.087, 8.704], [-5.794, -7.098, 8.704], [-2.897, -7.098, 8.704], [-5.796, -5.594, 10.398], [-2.891, -5.594, 10.399], [-5.795, -3.375, 10.383], [-2.897, -3.375, 10.383], [-5.794, -0.354, 10.383], [-2.896, -0.354, 10.384], [-4.344, -1.866, 11.209], [-1.448, -1.867, 11.21], [-4.345, -4.089, 11.23], [-7.246, -4.089, 11.23], [-4.347, -7.097, 11.234], [-7.241, -7.097, 11.232], [-4.344, -5.596, 12.916], [-7.246, -5.597, 12.967], [-4.344, -3.381, 12.892], [-1.45, -3.371, 12.885], [-4.346, -0.359, 12.886], [-1.444, -0.353, 12.898], [-5.788, -1.874, 13.643], [-2.896, -1.864, 13.657], [-5.802, -4.125, 13.754], [-2.898, -4.067, 13.787], [-5.798, -7.116, 13.797], [-2.89, -7.081, 13.761], [-11.214, -5.73, 15.154], [-9.006, -5.473, 15.124], [-7.16, -4.445, 15.363], [-11.013, -3.546, 15.522], [-11.342, -8.047, 15.635], [-9.184, -7.684, 15.548], [-13.098, -6.733, 15.381], [-11.724, -10.581, 15.606], [-9.865, -9.638, 15.632], [-13.279, -8.989, 15.621], [-11.912, -6.979, 17.359], [-9.895, -6.29, 17.226], [-7.876, -5.535, 17.237], [-11.648, -4.784, 17.272], [-12.141, -9.277, 17.376], [-10.141, -8.458, 17.36], [-8.072, -7.777, 17.348], [-9.625, -4.071, 17.291], [-10.437, -10.769, 17.31], [-14.211, -9.973, 17.385], [-11.131, -5.97, 19.126], [-9.103, -5.225, 19.126], [-7.074, -4.479, 19.126], [-10.841, -3.733, 19.126], [-11.42, -8.208, 19.126], [-9.392, -7.462, 19.126], [-13.159, -6.716, 19.126], [-11.71, -10.445, 19.126], [-9.682, -9.699, 19.126], [-13.448, -8.953, 19.126], [-11.903, -6.965, 20.911], [-9.875, -6.219, 20.911], [-7.847, -5.473, 20.911], [-11.614, -4.728, 20.911], [-12.193, -9.202, 20.911], [-10.165, -8.456, 20.911], [-8.137, -7.71, 20.911], [-9.585, -3.982, 20.911], [-10.455, -10.693, 20.911], [-14.221, -9.947, 20.911]]}, "structure_relaxed_by_DFT": {"cell_angstrom": [[-5.794, 0.0, 0.0], [-2.897, -7.457, 0.0], [0.0, 0.0, 26.411]], "elements": ["Re", "Re", "B", "B", "B", "B", "Re", "Re", "B", "B", "B", "B", "Re", "Re", "B", "B", "B", "B", "Re", "Re", "B", "B", "B", "B", "Re", "Re", "B", "B", "B", "B", "Re", "Re", "B", "B", "B", "B", "Re", "Re", "B", "B", "B", "B", "Re", "Re", "B", "B", "B", "B", "Be", "Be", "Be", "Be", "Be", "Be", "Be", "Be", "Be", "Be", "Be", "Be", "Be", "Be", "Be", "Be", "Be", "Be", "Be", "Be", "Be", "Be", "Be", "Be", "Be", "Be", "Be", "Be", "Be", "Be", "Be", "Be", "Be", "Be", "Be", "Be", "Be", "Be", "Be", "Be"], "positions_angstrom": [[-5.793, -5.593, 5.502], [-2.896, -5.593, 5.502], [-5.793, -3.385, 5.5], [-2.896, -3.385, 5.5], [-5.793, -0.344, 5.502], [-2.896, -0.344, 5.502], [-4.345, -1.865, 6.213], [-1.448, -1.865, 6.213], [-4.345, -4.083, 6.113], [-7.242, -4.083, 6.113], [-4.345, -7.103, 6.113], [-7.242, -7.103, 6.113], [-4.346, -5.593, 7.865], [-7.243, -5.593, 7.865], [-4.346, -3.378, 7.872], [-1.448, -3.378, 7.872], [-4.346, -0.35, 7.872], [-1.448, -0.35, 7.872], [-5.794, -1.864, 8.704], [-2.897, -1.864, 8.704], [-5.794, -4.087, 8.704], [-2.897, -4.087, 8.704], [-5.794, -7.098, 8.704], [-2.897, -7.098, 8.704], [-5.801, -5.593, 10.417], [-2.893, -5.591, 10.418], [-5.796, -3.373, 10.381], [-2.899, -3.371, 10.379], [-5.794, -0.354, 10.381], [-2.897, -0.357, 10.379], [-4.345, -1.865, 11.213], [-1.449, -1.86, 11.21], [-4.346, -4.085, 11.221], [-7.245, -4.083, 11.222], [-4.348, -7.099, 11.22], [-7.241, -7.099, 11.222], [-4.348, -5.59, 12.909], [-7.247, -5.592, 12.935], [-4.346, -3.374, 12.888], [-1.458, -3.368, 12.878], [-4.34, -0.354, 12.881], [-1.451, -0.35, 12.886], [-5.798, -1.864, 13.636], [-2.894, -1.854, 13.641], [-5.808, -4.106, 13.713], [-2.9, -4.063, 13.763], [-5.8, -7.109, 13.765], [-2.89, -7.079, 13.715], [-11.219, -5.717, 15.143], [-9.015, -5.463, 15.118], [-7.162, -4.452, 15.361], [-11.026, -3.56, 15.495], [-11.352, -8.05, 15.612], [-9.197, -7.673, 15.512], [-13.099, -6.724, 15.378], [-11.731, -10.577, 15.579], [-9.855, -9.652, 15.618], [-13.294, -8.999, 15.607], [-11.913, -6.976, 17.337], [-9.893, -6.298, 17.196], [-7.879, -5.543, 17.224], [-11.667, -4.78, 17.239], [-12.125, -9.285, 17.347], [-10.124, -8.46, 17.347], [-8.065, -7.766, 17.318], [-9.629, -4.088, 17.26], [-10.442, -10.783, 17.291], [-14.21, -9.98, 17.363], [-11.13, -5.978, 19.112], [-9.102, -5.233, 19.112], [-7.074, -4.487, 19.112], [-10.84, -3.741, 19.112], [-11.42, -8.216, 19.112], [-9.392, -7.47, 19.112], [-13.158, -6.724, 19.112], [-11.71, -10.453, 19.112], [-9.681, -9.707, 19.112], [-13.448, -8.961, 19.112], [-11.903, -6.973, 20.898], [-9.875, -6.227, 20.898], [-7.846, -5.481, 20.898], [-11.613, -4.736, 20.898], [-12.192, -9.21, 20.898], [-10.164, -8.464, 20.898], [-8.136, -7.718, 20.898], [-9.585, -3.99, 20.898], [-10.454, -10.701, 20.898], [-14.22, -9.956, 20.898]]}, "work_of_adhesion_is_capped": "The calculated work to part is larger than the metal's own work of cohesion, so the work of adhesion is the latter. The work to part is the interface's, and a margin of under about 0.1 J/m² doesn't settle which would break first.", "run_times": ["search of a film's placings with PET-MAD (88 atoms): 72 s on 16 vCPUs (AMD EPYC).", "r²SCAN+rVV10 relaxation of a slab, 5 runs (40 to 88 atoms): 21 to 121 s each on 16 vCPUs (AMD EPYC, Intel Xeon)."]}